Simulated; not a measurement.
{"formula": "CsZn2InCl8", "space_group": "R-3", "property": "effective masses", "method": {"name": "r²SCAN+rVV10 without spin–orbit coupling or phonons, as the bare bands' conductivity masses, averaged over each edge's carriers at 300 K", "program": "The DFT code and BoltzTraP2 26.3.1", "known_error": "We have no test on bands as narrow as its holes', whose masses depend strongly on the functional, and whose real carriers often hop as small polarons, while in our tests the electrons' masses of 12 semiconductors were 8% off HSE06's."}, "notes": ["A carrier's mass is the harmonic mean over directions.", "The distance to the next band is the least at one k-point, among the states within 0.1 eV of the edge.", "Spin–orbit coupling on its heavy atoms can change the masses markedly.", "Values are capped at 50 mₑ. A heavier mass is only rough, and the interpolation's noise can make it far too light.", "Coordinates of k are in the reciprocal axes of the conventional cell.", "The remaining notes are on the crystal's structure and ground state.", "The gap of a halide in r²SCAN+rVV10 is typically 25 to 35% too narrow, by our tests."], "caution": "The crystal's structure or ground state is in some doubt; see the notes after the results.", "structure": {"cell": {"a": 6.28, "c": 27.407}, "sites": [["Cs", "3a", 0, 0, 0], ["Zn", "6c", 0, 0, 0.2475], ["In", "3b", 0, 0, 0.5], ["Cl", "6c", 0, 0, 0.3273], ["Cl", "18f", -0.0026, 0.3449, 0.2199]], "relaxed_in": "r²SCAN+rVV10", "starting_structure": "a calculated one from the Alexandria database"}, "values": {"electron_mass_mₑ": 0.77, "electron_masses_by_direction_mₑ": {"in the ab plane": 0.66, "along c": 1.2}, "electron_density_of_states_mass_mₑ": 0.73, "effective_density_of_conduction_states_at_300_K_per_cm3": 1.6e+19, "conduction_bottom_at": "Γ", "distance_to_the_next_conduction_band_eV": 2.12, "hole_mass_mₑ": 6.9, "hole_masses_by_direction_mₑ": {"in the ab plane": 4.8, "along c": "over 50"}, "hole_density_of_states_mass_mₑ": 12, "effective_density_of_valence_states_at_300_K_per_cm3": 1.1e+21, "valence_top_at": "near k = (0.63, −0.32, 0.86)", "distance_to_the_next_valence_band_eV": 0.0}, "ground_state": {"method": "r²SCAN+rVV10", "program": "dft", "energy_above_hull_meV_per_atom": 28, "magnetic_order": "none"}, "notes_on_the_results": {"notes": ["Holes, whose edge lies at a point near k = (0.63, −0.32, 0.86): 4.80 mₑ in the ab plane and 59 along c, with a harmonic mean of 6.92. Their density-of-states mass, with all bands and valleys, is 12.3 mₑ. At the edge's own wavevector, the next band lies 0.43 eV lower. Among the states within 0.1 eV of the edge, that vertical distance falls to zero.", "The remaining notes are on the crystal's structure and ground state.", "The crystal's relaxation moved far from the starting structure."]}, "run_times": {"this_property": ["r²SCAN+rVV10 single point with band energies, 5 runs (12 atoms, 32 k-points): from 3 s (bands at 35 k-points) to 23 s (bands at 320 k-points) on 16 vCPUs, summing to 59 s.", "r²SCAN+rVV10 single point with band energies (12 atoms, 32 k-points, bands at 1 k-point): 12 s on 4 vCPUs (Intel Xeon).", "BoltzTraP2, band interpolation and Boltzmann transport (12 atoms, 4 bands, 364 irreducible k-points): 4 s on 4 vCPUs (AMD EPYC).", "Together these used 17 vCPU-minutes."]}}